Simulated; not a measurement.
{"formula": "Cr2GaN", "space_group": "P6_3/mmc", "property": "electric field gradients and quadrupole couplings", "method": {"name": "r²SCAN", "program": "dft", "known_error": "In our tests on 74 crystals, none a known magnet or with a U, 83 quadrupole couplings lay typically 10% from the measured ones, but small ones can be far off, and in four salts with nearly degenerate d orbitals Fe's Mössbauer splittings were mostly 1.6 to 3 times too large."}, "notes": ["The gradients are for atoms at rest. Vzz is the tensor's principal value of largest size. A coupling is the size of eQVzz/h, for the isotope's tabulated quadrupole moment Q (Stone, IAEA, INDC(NDS)-0833, 2021).", "The gradients are those of the magnetic state, whose order, uneven filling of the orbitals or slight distortion can give a site a gradient or an asymmetry that the structure's symmetry forbids. Where it makes a site's atoms differ, the largest is given. An NQR line leaves out the hyperfine field of that order, which would split it.", "The remaining notes are on the crystal's structure and ground state.", "r²SCAN can give a metal moments that are too large, or that the real one lacks, and can choose the wrong order."], "caution": "Some of these results are doubtful; see the notes after them.", "structure": {"cell": {"a": 2.881, "c": 12.941}, "sites": [["Cr", "4f", "1/3", "2/3", 0.5898], ["Ga", "2c", "1/3", "2/3", 0.25], ["N", "2a", 0, 0, 0]], "relaxed_in": "r²SCAN", "starting_structure": "a calculated one from the Materials Project"}, "values": {"sites": {"Cr": {"Vzz_1e21_V_per_m2": -0.42, "asymmetry": 0.37, "isotope": "53Cr", "quadrupole_coupling_size_MHz": 1.52, "highest_NQR_line_MHz": 0.777}, "Ga": {"Vzz_1e21_V_per_m2": -12.1, "asymmetry": 0.11, "Vzz_axis": "along c", "isotope": "69Ga", "quadrupole_coupling_size_MHz": 50.2, "highest_NQR_line_MHz": 25.2}, "N": {"Vzz_1e21_V_per_m2": 0.66, "asymmetry": 0.14, "isotope": "14N", "quadrupole_coupling_size_MHz": 0.327, "highest_NQR_line_MHz": 0.257}}}, "ground_state": {"method": "r²SCAN", "program": "dft", "energy_above_hull_meV_per_atom": 32, "magnetic_order": "antiferromagnetic"}, "notes_on_the_results": {"notes": ["By Löwdin's projections, Ga's p orbital along the axis of Vzz holds 1.02 electrons, and the two across it 0.67 each on average. These counts move charge from anions to cations, so they compare only between sites with like neighbours, and to about 0.03 electron. In our tests such counts followed large changes of a gradient, but not always those of about 10%.", "At Cr and N, a coarser mesh of k-points may change the gradient by up to a quarter, or by 0.04 × 10²¹ V/m² where it is small.", "The remaining notes are on the crystal's structure and ground state.", "In its magnetic order, a distortion strains the crystal by up to 3.0% and shifts atoms by up to 0.06 Å, which is averaged out in the structure that is given."]}, "run_times": {"this_property": ["r²SCAN single point with electric field gradients, 2 runs (16 atoms, spin-polarised): 30 s (468 k-points) and 36 s (1,020 k-points) on 16 vCPUs (AMD EPYC).", "r²SCAN single point (16 atoms, 468 k-points, spin-polarised): 26 s on 16 vCPUs (AMD EPYC).", "Together these used 25 vCPU-minutes."]}}